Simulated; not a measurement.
{"formula": "CaAg4Al8Si", "space_group": "P4mm", "property": "orbital make-up of the electronic states", "method": {"name": "r²SCAN, with Löwdin's projections of the states", "program": "our DFT code", "known_error": "In our tests on 61 crystals, our DFT code and VASP agreed within 0.05 eV on a centre and 1 point on a share nine times in ten, but another choice of orbitals often changes a share by 10 to 60% of itself, and typically moves a centre by 0.1 eV, or by 0.3 for an early metal's d and 0.7 for a metal's p."}, "notes": ["Our DFT code projects the states on free atoms' orbitals, made orthogonal by Löwdin's method, and our own script averages over energy, so counts and shares are approximate.", "A shell's centre is the mean energy of the middle 80% of its filled states, over all its element's atoms, and its marks are the means around their 10% and 90% points. Its count includes its share of the bonds, so a formally empty shell has one too.", "Energies are from the Fermi level, and states are counted down to −12 eV, or −17 for Al 3p and Si 3p. A shell may have gaps between its marks, so its centre is a mean and needn't be a level. Weight in a distant band can pull a mark far out, and the centre too.", "Densities of states are of both spins, and are converged to about 5%, except beside narrow peaks and in dips. Those at the Fermi level are averaged over about 0.1 eV, so beside a steep edge they take in its tail.", "The rest of the states lies in shells that aren't named, such as most elements' outer s, or in no orbital, as between the atoms. Most metals' empty p shells aren't projected on, so their neighbours' counts and shares take in part of that weight.", "The empty d shell of Ca is projected on for the shares, and not for the counts.", "The d shell of Ca is wide enough to take in part of the neighbours' states, so its weight at the Fermi level can be too high."], "values": {"filled_shells": {"Ag 4d": {"electrons_per_atom": 9.7, "centre_eV": -6.36, "lower_mark_eV": -7.2, "upper_mark_eV": -5.2}, "Al 3p": {"electrons_per_atom": 2.3, "centre_eV": -3.53, "lower_mark_eV": -7.7, "upper_mark_eV": -0.6}, "Si 3p": {"electrons_per_atom": 3.4, "centre_eV": -3.36, "lower_mark_eV": -6.6, "upper_mark_eV": -1.0}}, "states_at_the_fermi_level_per_eV_per_atom": 0.27, "mean_states_per_eV_per_atom_in_ranges_from_the_fermi_level": {"−1.5 to 0 eV": 0.34, "−0.3 to 0 eV": 0.29, "0 to 0.3 eV": 0.25, "0 to 1.5 eV": 0.25}, "shares_at_the_fermi_level_percent": {"Al 3p": 59, "Ca 3d": 8, "Si 3p": 7, "Ag 4d": 4, "the rest": 22}, "states_at_the_fermi_level_per_eV_per_atom_of_its_element": {"Ca 3d": 0.3, "Ag 4d": 0.038, "Al 3p": 0.28, "Si 3p": 0.26}}, "structure": {"cell": {"a": 4.251, "c": 14.594}, "sites": [["Ca", "1a", 0, 0, 0], ["Ag", "1a", 0, 0, 0.2857], ["Ag", "1a", 0, 0, 0.7015], ["Ag", "1b", 0.5, 0.5, 0.4939], ["Ag", "1b", 0.5, 0.5, 0.9133], ["Al", "2c", 0.5, 0, 0.1855], ["Al", "2c", 0.5, 0, 0.3893], ["Al", "2c", 0.5, 0, 0.5994], ["Al", "2c", 0.5, 0, 0.8067], ["Si", "1b", 0.5, 0.5, 0.0832]], "relaxed_in": "r²SCAN", "starting_structure": "a calculated one, made by putting other elements into a structure from the Materials Project or the Crystallography Open Database and relaxing it with the learned potential PET-OMat"}, "ground_state": {"method": "r²SCAN", "program": "our DFT code", "energy_above_hull_meV_per_atom": 21, "magnetic_order": "none"}, "notes_on_the_results": {"notes": ["Within 1.5 eV of the Fermi level the density of states, per eV and atom and averaged over about 0.1 eV, is highest (0.38) at −1.30 eV. Within 1.5 eV of the Fermi level it is lowest (0.23) at +0.35 eV."]}, "run_times": {"this_property": ["Our DFT code, r²SCAN single point with density of states, 2 runs (14 atoms, 192 k-points, 1,280-point k-mesh for the density of states): 28 to 35 s each on 16 vCPUs (AMD EPYC).", "Of these, the runs added for the analysis of the shells (methods run: r²SCAN) used 7.5 vCPU-minutes.", "Of these, the runs added for the analysis of the Fermi level (methods run: r²SCAN) used 9.3 vCPU-minutes.", "A calculation may also rest on runs that weren't added for it."]}}